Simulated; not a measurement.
{"formula": "C10H9ClN2O4", "space_group": "Pc", "property": "band gap", "method": {"name": "HSE06, without phonons or spin–orbit coupling, but for the values that name the coupling", "program": "dft", "known_error": ""}, "notes": ["HSE06's band edges were sought on its k-mesh, at points where the ground state's bands lie at or near their edges, and where its own levels pointed to a narrower gap. So a place that symmetry doesn't fix is usually taken from those bands, and is only rough.", "Coordinates of k are in the reciprocal axes of the conventional cell."], "values": {"band_gap_eV": 3.72, "gap_type": "indirect, but nearly direct", "valence_top_at": "zone-boundary point k = (0, 0.5, 0)", "conduction_bottom_at": "near k = (0.05, 0.5, −0.28)", "least_direct_gap_eV": 3.73, "least_direct_gap_at": "zone-boundary point k = (0, 0.5, 0)", "band_gap_with_spin_orbit_eV": 3.72}, "structure": {"cell": {"a": 5.899, "b": 12.714, "c": 6.921, "beta": 101.03}, "sites": [["C", "2a", 0, 0.0286, 0], ["C", "2a", 0.051, 0.388, 0.5083], ["C", "2a", 0.1692, 0.0982, 0.9642], ["C", "2a", 0.2065, 0.4465, 0.4278], ["C", "2a", 0.218, 0.1141, 0.4515], ["C", "2a", 0.2286, 0.2291, 0.4393], ["C", "2a", 0.3764, 0.394, 0.351], ["C", "2a", 0.373, 0.0573, 0.9242], ["C", "2a", 0.3872, 0.2851, 0.356], ["C", "2a", 0.4009, 0.0509, 0.4207], ["H", "2a", 0.141, 0.1822, 0.9688], ["H", "2a", 0.1943, 0.4687, 0.9253], ["H", "2a", 0.5003, 0.4385, 0.2867], ["H", "2a", 0.5074, 0.1092, 0.8939], ["H", "2a", 0.5162, 0.2444, 0.2926], ["H", "2a", 0.5609, 0.0852, 0.3955], ["H", "2a", 0.8419, 0.0585, 0.0377], ["H", "2a", 0.9145, 0.4216, 0.5729], ["H", "2a", 0.9525, 0.2407, 0.575], ["O", "2a", 0.4336, 0.3178, 0.8888], ["O", "2a", 0.7296, 0.2387, 0.7515], ["O", "2a", 0.7697, 0.4151, 0.8648], ["O", "2a", 0.7916, 0.2747, 0.0931], ["N", "2a", 0.0208, 0.0753, 0.4918], ["N", "2a", 0.0672, 0.2831, 0.512], ["Cl", "2a", 0.6808, 0.3121, 0.9003]], "relaxed_in": "r²SCAN+rVV10", "starting_structure": "a measured one from the Crystallography Open Database"}, "ground_state": {"method": "r²SCAN+rVV10", "program": "dft", "energy_above_hull_meV_per_atom": 543, "band_gap_eV": 3.04, "magnetic_order": "none"}, "notes_on_the_results": {"notes": ["At their nearest, the two edges' k-points lie 0.26 Å⁻¹ apart.", "Spin–orbit coupling doesn't change the gap in r²SCAN on this structure, and so is taken not to change HSE06's."]}, "run_times": {"this_property": ["HSE06 single point with band energies (52 atoms, 12 k-points, bands at 9 k-points): 57 s on 16 vCPUs (Intel Xeon).", "r²SCAN single point, 2 runs (52 atoms): 20 s (80 k-points) and 21 s (24 k-points) on 16 vCPUs.", "r²SCAN single point with band energies, 3 runs (52 atoms, 24 k-points): from 30 s (bands at 30 k-points) to 60 s (bands at 61 k-points) on 16 vCPUs (Intel Xeon), summing to 2.2 min.", "r²SCAN+SOC single point with band energies (52 atoms, 24 k-points, with a search for the band edges over many further k-points): 2.1 min on 16 vCPUs (Intel Xeon).", "Together these used 97 vCPU-minutes.", "Of these, the runs added for a study of the band edges with spin–orbit coupling (methods run: r²SCAN, r²SCAN+SOC) used 81 vCPU-minutes.", "A calculation may also rest on runs that weren't added for it."]}}